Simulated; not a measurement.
{"formula": "BaAl2Si2O8", "space_group": "P-3m1", "property": "relaxed structure and formation energy", "method": {"name": "r²SCAN", "program": "dft", "known_error": "On oxides and halides in our tests, it missed measured formation enthalpies by 0.07 eV per atom and volumes by 1% on average. Its competing phases and elements may have used any of our builds. Put on one zero, their energies agreed within 0.13 meV per atom in nine of ten, but about one magnetic run in fifty ended in another state."}, "notes": ["A learned potential took the relaxation's first steps, and DFT finished it. No distortion of lower symmetry was looked for, except any that an order of spins or orbitals brings, so the crystal may be unstable against one.", "The hull is built from a list of measured and predicted phases of these elements, in the same method. Most of those were relaxed by a learned potential and then loosely by DFT, which in a few left the potential's cell as it was.", "A label such as O1 counts that element's sites, in the structure's order.", "The formation energy is relative to bcc Ba, fcc Al, diamond Si and O₂ molecules.", "The gap in r²SCAN is typically 20 to 30% too narrow, by our tests."], "caution": "Some of these results are doubtful; see the notes after them.", "structure": {"cell": {"a": 5.373, "c": 7.719}, "sites": [["Ba", "1a", 0, 0, 0], ["Al", "2d", "1/3", "2/3", 0.2926], ["Si", "2d", "1/3", "2/3", 0.7196], ["O", "2d", "1/3", "2/3", 0.5136], ["O", "6i", 0.4951, 0.5049, 0.7992]], "relaxed_in": "r²SCAN", "before_relaxation": {"source": "a calculated one from the Materials Project", "space_group": "P-3m1", "cell": {"a": 5.419, "c": 7.919}, "sites": [["Ba", "1a", 0, 0, 0], ["Al", "2d", "1/3", "2/3", 0.297], ["Si", "2d", "1/3", "2/3", 0.7166], ["O", "2d", "1/3", "2/3", 0.5139], ["O", "6i", 0.4953, 0.5047, 0.7952]]}}, "values": {"formation_energy_eV_per_atom": -3.259, "energy_above_hull_meV_per_atom": 19, "cohesive_energy_eV_per_atom": 6.43, "band_gap_eV": 4.9, "gap_is_direct": true, "least_direct_gap_eV": 4.9, "density_g_per_cm3": 3.23, "volume_Å3_per_atom": 14.84, "magnetic_order": "none", "dimensions_of_bonding": 3, "is_polar": false, "nearest_neighbours_Å": {"Si–O": 1.59, "Al–O": 1.71, "Ba–O": 3.1}, "neighbours": {"Ba": "12 O at 3.10 Å", "Al": "4 O (1 at 1.71 and 3 at 1.75 Å) [AlO₄ tetrahedron, angles 105 to 114°]", "Si": "4 O (1 at 1.59 and 3 at 1.63 Å) [SiO₄ tetrahedron]", "O1": "1 Si at 1.59 Å and 1 Al at 1.71 Å (Si–O–Al 180°)", "O2": "1 Si at 1.63 Å, 1 Al at 1.75 Å (Si–O–Al 134°) and 2 Ba at 3.10 Å"}, "shortest_distances_of_other_pairs_Å": {"Al–Si": 3.1, "Ba–Si": 3.78, "Ba–Al": 3.84}, "lowest_mixture_of_other_formulas": [{"formula": "BaSi2O5", "space_group": "Pnma", "share_of_atoms": 0.615, "formation_energy_eV_per_atom": -3.175, "structure_is_from": "the Materials Project"}, {"formula": "Al2O3", "space_group": "R-3c", "share_of_atoms": 0.385, "formation_energy_eV_per_atom": -3.308, "structure_is_from": "the Materials Project"}], "energy_above_that_mixture_meV_per_atom": -32}, "measured": ["Measured on BaAl2Si2O8 (celsian, C2/c): density 3.4 g/cm³ (specific gravity).", "Measured on BaAl2Si2O8 (celsian, C2/c): density 3.3 g/cm³.", "Measured on BaAl2Si2O8 (phase not stated): formation enthalpy -4222.1 kJ/mol (298 K).", "Measured on BaAl2Si2O8 (P21/c): volume 14.35 Å³/atom (diffraction).", "Measured on BaAl2Si2O8 (P21/c): volume 14.31 Å³/atom (diffraction)."], "notes_on_the_results": {"notes": ["Through its 12 O, Ba shares edges with 6 Ba, 6 Al and 6 Si. Through its 4 O, Al shares edges with 3 Ba, and corners with 4 Si. Through its 4 O, Si shares edges with 3 Ba, and corners with 4 Al.", "The crystal lies 19 meV per atom above another structure of this formula, a measured one (COD 9010021) in space group P2_1/c. That structure has a formation energy of −3.278 eV per atom and 14.4 Å³ per atom, and is listed with 52 atoms in its primitive cell. On its own mesh of k-points, that structure's gap is 5.6 eV in r²SCAN.", "No moments survive from a start with parallel spins.", "The band gap is direct, at Γ."]}, "run_times": {"relaxation_and_ground_state": ["The learned potential PET-MAD, first guess at the structure, which DFT may not use (13 atoms): 9 s on 4 vCPUs (AMD EPYC).", "r²SCAN single point, 2 runs (13 atoms): 11 s (240 k-points) and 14 s (75 k-points, spin-polarised) on 4 vCPUs (AMD EPYC).", "r²SCAN relaxation (13 atoms, 75 k-points, 6 steps): 12 s on 4 vCPUs (AMD EPYC).", "r²SCAN single point with band energies, 2 runs (13 atoms, 75 k-points): 7 s (bands at 7 k-points) and 13 s (bands at 38 k-points) on 4 vCPUs (AMD EPYC).", "Together these used 4.4 vCPU-minutes."]}}